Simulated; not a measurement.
{"formula": "Ni8RuS8", "space_group": "Fm-3m", "property": "optical response and colour of a metal", "method": {"name": "r²SCAN", "program": "dft", "known_error": "In our tests on 21 metals, its reflectance near 633 nm missed the measured one by 4 percentage points in the median, but by 19 to 28 in copper, TiN and AuAl₂, and in an earlier test by 38 in VN."}, "notes": ["The spectrum is that of independent particles, without local fields or spin–orbit coupling. The free electrons' damping isn't calculated, but taken as 0.1 eV. The transitions between bands are smeared by 0.1 eV, and their lifetimes, which would smooth peaks and dips, are left out.", "A reflectance is a flat surface's at normal incidence, and the colour is that of its mirror reflection in daylight. They and ε are means over polarisations. The film is free-standing and has that mean ε, and the sunlight is AM1.5G. The sphere is far smaller than the wavelength, and a value for a range is a mean over photon energy.", "These are the figures of the magnetic order that is given, and can change much with that order. The plasma energy and colour can be far off if the moments are false.", "The lowest plasmon is taken as the first energy at which ε₁ rises through zero with an ε₂ under 2, or under 5 if that zero is sharp. The strongest peak of energy loss can lie far higher."], "caution": "The crystal's structure or ground state is in some doubt; see the notes after the results.", "structure": {"cell": {"a": 9.94}, "sites": [["Ni", "32f", 0.3737, 0.3737, 0.3737], ["Ru", "4a", 0, 0, 0], ["S", "8c", 0.25, 0.25, 0.25], ["S", "24e", 0.2401, 0, 0]], "relaxed_in": "r²SCAN", "starting_structure": "a guess, made by putting other elements into another crystal's structure, and relaxing or resizing it with learned potentials"}, "values": {"unscreened_plasma_energy_of_free_electrons_eV": 2.62, "lowest_plasmon_eV": 4.35, "interband_onset_eV": null, "width_of_clear_window_above_plasmon_eV": 0.0, "reflectance_percent": {"450 nm": 58, "550 nm": 56, "633 nm": 56, "650 nm": 55}, "permittivity_at_633_nm": {"ε1": 2.2, "ε2": 25}, "interband_ε2": {"0.5 eV": 60, "0.75 eV": 26, "1 eV": 12, "1.25 eV": 13, "1.5 eV": 16, "2 eV": 24, "3 eV": 8.6, "5 eV": 3.9}, "colour_CIELAB": {"L*": 80, "a*": -1, "b*": 0, "C*": 1}, "sunlight_absorbed_by_an_opaque_piece_percent": 46, "daylight_through_a_10_nm_film_percent": 21, "absorption_of_a_small_sphere_in_water_um2_per_um3": {"400 to 700 nm": 19, "700 to 1350 nm": 6.5}, "mean_interband_ε2_from_800_to_2500_nm": 21}, "ground_state": {"method": "r²SCAN", "program": "dft", "energy_above_hull_meV_per_atom": 0, "magnetic_order": "ferromagnetic", "kind_of_order_is_decided_in_this_method": false}, "notes_on_the_results": {"notes": ["The mean ε₁ first rises through zero at 1.07 eV, but with an ε₂ of 12 that is too damped to count as a plasmon. The lowest zero that is sharp, or has little loss, is the plasmon at 4.35 eV.", "Up to 8 eV, the mean ε₂ of the transitions between bands has local peaks of 25 at 1.9 eV and 6.4 at 6.9 eV. It is already over 1 at 0.3 eV, the lowest energy that is looked at, so no onset is given. It is over 1 at the plasmon, so no clear window, in which it would stay under 1, opens there.", "Between 0.5 and 5 eV, a small sphere of it in water absorbs with its most prominent peak at 4.11 eV, where its cross-section for each volume is 118 μm² per μm³ and ε is −1.9 + 2.8i. The sphere's plasmon needs ε₁ near −3.5 and a small ε₂.", "The remaining notes are on the crystal's structure and ground state.", "The magnetic order is undecided, since the lowest states are too close to rank with confidence. DFT often gives a metal weak moments that the real one lacks, so this one's may not be real."]}, "run_times": {"this_property": ["r²SCAN single point with independent-particle optics (17 atoms, 432 k-points, 228 bands, k·p interpolation between the k-points, spin-polarised): 73 s on 16 vCPUs (AMD EPYC)."]}}